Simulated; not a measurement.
{"formula": "PbLaO2Cl", "space_group": "P2_1/m", "property": "spin–orbit splittings at the band edges", "method": {"name": "r²SCAN with spin–orbit coupling", "program": "dft", "known_error": "In our tests on 11 semiconductors with no atom heavier than tellurium, r²SCAN's split-off energies were typically 5% under the measured ones (in Carrier and Wei, arXiv:cond-mat/0403409), while its gaps are usually too narrow, and its spin splittings have had only one test against measurement (Sakano et al., arXiv:1205.3005)."}, "notes": ["The bands, and so the gap, were made self-consistent with spin–orbit coupling, with no atom moved.", "The crystal has an inversion, which with time reversal keeps every level twofold, so no band's spins are split.", "Coordinates of k are in the reciprocal axes of the conventional cell.", "The remaining notes are on the crystal's structure and ground state.", "The gap in r²SCAN is typically 20 to 30% too narrow, by our tests.", "With spin–orbit coupling a gap in r²SCAN is usually too narrow, so it needn't be nearer the real one than the gap without."], "values": {"r²SCAN_gap_without_the_coupling_eV": 3.62, "r²SCAN_gap_with_the_coupling_eV": 3.46, "valence_top_at": "Γ", "conduction_bottom_at": "near k = (0.42, 0, −0.46)", "valence_spin_splitting_meV": 0, "valence_spin_splitting_coefficient_α_eV_Å": 0, "conduction_spin_splitting_meV": 0, "conduction_spin_splitting_coefficient_α_eV_Å": 0}, "structure": {"cell": {"a": 6.971, "b": 4.098, "c": 8.363, "beta": 108}, "sites": [["Pb", "2e", 0.1815, 0.25, 0.4316], ["La", "2e", 0.1672, 0.25, 0.9083], ["O", "2e", 0.0071, 0.25, 0.1228], ["O", "2e", 0.9976, 0.25, 0.6196], ["Cl", "2e", 0.5585, 0.25, 0.1959]], "relaxed_in": "r²SCAN", "starting_structure": "a calculated one from the Alexandria database"}, "ground_state": {"method": "r²SCAN", "program": "dft", "energy_above_hull_meV_per_atom": 24, "magnetic_order": "none"}, "notes_on_the_results": {"notes": ["Without the coupling, neither edge is a threefold level that lies clear of the other bands, so no split-off energy is given."]}, "run_times": {"this_property": ["r²SCAN+SOC single point with band energies (10 atoms, 48 k-points, with a search for the band edges over many further k-points): 25 s on 16 vCPUs (Intel Xeon)."]}}